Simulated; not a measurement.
{"formula": "ScCoPtSn", "space_group": "F-43m", "property": "Mössbauer parameters", "of": {"nucleus": "119Sn"}, "method": {"name": "r²SCAN", "program": "dft", "known_error": "In our tests its isomer shifts missed 27 measured ones by 0.12 mm/s on average, and its splittings were typically a quarter off, and too large for tin(II)."}, "notes": ["The parameters are for atoms at rest. Velocities are for the γ ray of 23.87 keV.", "The hyperfine field rests on the calculated magnetic order, leaves out its orbital and dipolar parts, and isn't given as a value. At Sb in Pd₂MnSb it was 15% too large (Phys. Rev. C 13, OSTI 7362589).", "The isomer shift is against CaSnO₃ or SnO₂, from the density at the nucleus by a straight line that is fitted to the measured shifts of 27 sites. How well it ranks similar crystals hasn't been tested.", "The values leave out spin–orbit coupling.", "The remaining notes are on the crystal's structure and ground state.", "r²SCAN puts the magnetic metals Cr, Fe and Co too low in energy beside many of their compounds, so one that has been made can seem unstable, most of all where that element is among its competing phases.", "r²SCAN can give a metal moments that are too large, or that the real one lacks, and can choose the wrong order."], "values": {"sites": {"Sn": {"isomer_shift_mm_per_s": 1.26, "quadrupole_splitting_mm_per_s": 0, "contact_hyperfine_field_T": null}}}, "structure": {"cell": {"a": 6.434}, "sites": [["Sc", "4a", 0, 0, 0], ["Co", "4c", 0.25, 0.25, 0.25], ["Pt", "4d", 0.75, 0.75, 0.75], ["Sn", "4b", 0.5, 0.5, 0.5]], "relaxed_in": "r²SCAN", "starting_structure": "a calculated one from the Open Quantum Materials Database"}, "ground_state": {"method": "r²SCAN", "program": "dft", "energy_above_hull_meV_per_atom": 127, "magnetic_order": "ferromagnetic"}, "notes_on_the_results": {"notes": ["At Sn the calculation gives a contact hyperfine field of +34.5 T, counted as positive along the crystal's net spin moment.", "By Löwdin's projections, Sn's valence shell holds 1.38 s and 3.29 p electrons. These counts move charge from anions to cations, so they compare only between sites with like neighbours, and to about 0.03 electron. In a few test crystals an s electron was worth about +3.6 mm/s of shift, and a p electron −0.4."]}, "run_times": {"this_property": ["r²SCAN single point with electric field gradients (4 atoms, 25×25×25 k-mesh, spin-polarised): 80 s on 16 vCPUs (Intel Xeon).", "r²SCAN single point with electric field gradients (4 atoms, 18×18×18 k-mesh, spin-polarised): 85 s on 4 vCPUs (Intel Xeon).", "r²SCAN single point (4 atoms, 3,456 k-points, spin-polarised): 48 s on 4 vCPUs (Intel Xeon).", "Together these used 30 vCPU-minutes."]}}